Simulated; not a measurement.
{"formula": "Cs3Pb2P7O21", "space_group": "P-1", "property": "spin–orbit splittings at the band edges", "method": {"name": "r²SCAN with spin–orbit coupling", "program": "dft", "known_error": "In our tests on 11 semiconductors with no atom heavier than tellurium, r²SCAN's split-off energies were typically 5% under the measured ones (in Carrier and Wei, arXiv:cond-mat/0403409), while its gaps are usually too narrow, and its spin splittings have had only one test against measurement (Sakano et al., arXiv:1205.3005)."}, "notes": ["The bands, and so the gap, were made self-consistent with spin–orbit coupling, with no atom moved.", "The crystal has an inversion, which with time reversal keeps every level twofold, so no band's spins are split.", "Coordinates of k are in the reciprocal axes of the conventional cell.", "The remaining notes are on the crystal's structure and ground state.", "The gap in r²SCAN is typically 20 to 30% too narrow, by our tests.", "With spin–orbit coupling a gap in r²SCAN is usually too narrow, so it needn't be nearer the real one than the gap without."], "caution": "The crystal's structure or ground state is in some doubt; see the notes after the results.", "values": {"r²SCAN_gap_without_the_coupling_eV": 5.55, "r²SCAN_gap_with_the_coupling_eV": 4.79, "valence_top_at": "near k = (0.38, 0.29, 0.33)", "conduction_bottom_at": "near k = (0.31, 0.27, −0.08)", "valence_spin_splitting_meV": 0, "valence_spin_splitting_coefficient_α_eV_Å": 0, "conduction_spin_splitting_meV": 0, "conduction_spin_splitting_coefficient_α_eV_Å": 0}, "structure": {"cell": {"a": 6.805, "b": 7.916, "c": 22.226, "alpha": 86.49, "beta": 83.11, "gamma": 65.88}, "sites": [["Cs", "2i", 0.128, 0.3144, 0.2355], ["Cs", "2i", 0.2475, 0.7902, 0.8881], ["Cs", "2i", 0.3011, 0.8021, 0.4211], ["Pb", "2i", 0.3937, 0.8302, 0.1146], ["Pb", "2i", 0.4145, 0.8109, 0.6244], ["P", "2i", 0.0135, 0.338, 0.9342], ["P", "2i", 0.0396, 0.5955, 0.5887], ["P", "2i", 0.0453, 0.8786, 0.2659], ["P", "2i", 0.195, 0.2549, 0.5177], ["P", "2i", 0.2745, 0.2723, 0.038], ["P", "2i", 0.3628, 0.1517, 0.7462], ["P", "2i", 0.4663, 0.5593, 0.2493], ["O", "2i", -0.0011, 0.2986, 0.4762], ["O", "2i", 0.0466, -0.0008, 0.6806], ["O", "2i", 0.0452, 0.8057, 0.0888], ["O", "2i", 0.0666, 0.3892, 0.5742], ["O", "2i", 0.0862, 0.269, 0.0016], ["O", "2i", 0.1061, 0.9574, 0.2077], ["O", "2i", 0.1049, 0.2255, 0.7461], ["O", "2i", 0.1599, 0.3226, 0.3687], ["O", "2i", 0.1747, 0.3989, 0.8995], ["O", "2i", 0.2122, 0.4885, 0.0484], ["O", "2i", 0.2485, 0.0628, 0.5411], ["O", "2i", 0.2497, 0.5879, 0.6045], ["O", "2i", 0.2492, 0.183, 0.0981], ["O", "2i", 0.2501, 0.7002, 0.2871], ["O", "2i", 0.3618, 0.3131, 0.4855], ["O", "2i", 0.3622, 0.3569, 0.7416], ["O", "2i", 0.43, 0.564, 0.1841], ["O", "2i", 0.4313, 0.0624, 0.8055], ["O", "2i", 0.461, 0.6252, 0.7204], ["O", "2i", 0.4764, 0.0496, 0.6895], ["O", "2i", 0.4901, 0.2018, 0.0021]], "relaxed_in": "r²SCAN", "starting_structure": "a measured one from the Crystallography Open Database"}, "ground_state": {"method": "r²SCAN", "program": "dft", "energy_above_hull_meV_per_atom": 0, "magnetic_order": "none"}, "notes_on_the_results": {"notes": ["Without the coupling, neither edge is a threefold level that lies clear of the other bands, so no split-off energy is given.", "The remaining notes are on the crystal's structure and ground state.", "The ground state's band edges weren't searched for again with spin–orbit coupling, so its gap with that may be too wide."]}, "run_times": {"this_property": ["r²SCAN+SOC single point with band energies (66 atoms, 12 k-points, with a search for the band edges over many further k-points): 83 s on 16 vCPUs (AMD EPYC)."]}}